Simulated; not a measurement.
{"formula": "GdPdCd", "space_group": "P-62m", "property": "magnetic moments under pressure", "method": {"name": "r²SCAN, from cells of slightly less and more volume with the shape and atoms relaxed, at 0 K", "program": "dft", "known_error": "In our tests of r²SCAN on three strongly magnetic metals, the net moment's fall with pressure was within 12% of the measured one in two of them, but three times too small in YFe₂, and in 29 crystals whose d ln m/d ln V was 1 or more, another meta-GGA found no magnetic order in half, and typically differed by a factor of two in the rest."}, "notes": ["The remaining notes are on the crystal's structure and ground state.", "r²SCAN can choose the wrong magnetic order in a metal."], "caution": "The crystal's structure or ground state is in some doubt; see the notes after the results.", "structure": {"cell": {"a": 7.605, "c": 3.949}, "sites": [["Gd", "3f", 0.4065, 0, 0], ["Pd", "1a", 0, 0, 0], ["Pd", "2d", "1/3", "2/3", 0.5], ["Cd", "3g", 0.7452, 0, 0.5]], "relaxed_in": "r²SCAN", "starting_structure": "a measured one from the Crystallography Open Database"}, "values": {"log_moment_slope_with_log_volume": 0.08, "hydrostatic_bulk_modulus_GPa": 86.6}, "ground_state": {"method": "r²SCAN", "program": "dft", "energy_above_hull_meV_per_atom": 0, "magnetic_order": "ferromagnetic", "kind_of_order_is_decided_in_this_method": false}, "notes_on_the_results": {"notes": ["With 2% less and more volume (steps of 0.02 in ln V), and the shape and atoms relaxed, in the same magnetic order, the pressure changes by +1.81 and −1.65 GPa, which is a bulk modulus of 86.6 GPa. Each 1% of volume changes a by 0.26% and c by 0.47%.", "The integral of the spin density's size, which is 2.53 μB per atom, changes by −0.17% when squeezed and by +0.15% when stretched, so d ln m/d ln V is 0.08. The net moment changes by −0.011 and +0.009 μB per formula unit.", "The remaining notes are on the crystal's structure and ground state.", "The magnetic order is undecided, since the lowest states are too close to rank with confidence."]}, "run_times": {"this_property": ["r²SCAN relaxation in a fixed cell, 5 runs (9 atoms, 637 k-points, spin-polarised): from 25 s (1 step) to 52 s (4 steps) on 16 vCPUs (AMD EPYC), summing to 3.2 min."]}}